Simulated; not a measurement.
{"formula": "V2Ni3Ga", "space_group": "Cmmm", "property": "magnetic ordering temperature, exchange couplings and magnons", "method": {"name": "r²SCAN linear response, with a classical Monte Carlo", "program": "The DFT code and UppASD 6.0.2"}, "notes": ["The spins are turned slightly, with all the electrons free to relax, and the energy is mapped on E = −Σ J e·e over pairs of unit vectors, so a positive J favours parallel spins.", "The Curie–Weiss temperature is much rougher than an ordering temperature, and can have the wrong sign where couplings compete.", "A coupling's neighbours are the number of such pairs that an atom of its first site has, on average.", "An element's sites are numbered as they come in the structure.", "The remaining notes are on the crystal's structure and ground state.", "r²SCAN can give a metal moments that are too large, or that the real one lacks, and can choose the wrong order."], "structure": {"cell": {"a": 3.811, "b": 11.184, "c": 3.409}, "sites": [["V", "4i", 0, 0.3305, 0], ["Ni", "2c", 0.5, 0, 0.5], ["Ni", "4j", 0, 0.1678, 0.5], ["Ga", "2a", 0, 0, 0]], "relaxed_in": "r²SCAN", "starting_structure": "a calculated one from the Alexandria database"}, "values": {"curie_temperature_K": 400, "mean_field_temperature_K": 486, "curie_weiss_temperature_K": 486, "model_keeps_the_order": true, "magnon_bandwidth_meV": 242, "spin_wave_stiffness_meV_Å2": 450, "exchange_stiffness_pJ_per_m": 11, "mean_spins_with_what_they_induce_μB": {"V": 2.17}, "chief_couplings": [{"pair": "V–V", "distance_Å": 2.62, "neighbours": 2, "J_meV": 24.7}, {"pair": "V–V", "distance_Å": 3.41, "neighbours": 2, "J_meV": 3.1}, {"pair": "V–V", "distance_Å": 3.79, "neighbours": 1, "J_meV": 1.5}, {"pair": "V–V", "distance_Å": 3.81, "neighbours": 2, "J_meV": -2.0}, {"pair": "V–V", "distance_Å": 5.11, "neighbours": 2, "J_meV": 15.6}, {"pair": "V–V", "distance_Å": 5.11, "neighbours": 4, "J_meV": 6.7}, {"pair": "V–V", "distance_Å": 6.36, "neighbours": 4, "J_meV": 1.4}, {"pair": "V–V", "distance_Å": 7.81, "neighbours": 2, "J_meV": -2.0}, {"pair": "V–V", "distance_Å": 7.81, "neighbours": 4, "J_meV": 0.9}]}, "ground_state": {"method": "r²SCAN", "program": "dft", "energy_above_hull_meV_per_atom": 69, "magnetic_order": "ferromagnetic"}, "notes_on_the_results": {"notes": ["In this calculation it is a metal. The moments on Ni1 (0.53 μB) and Ni2 (0.60 μB) count as induced, and not as spins. Induced moments are by Hirshfeld's partitioning.", "All of one atom's couplings add up to: V +126 meV. The model fades them out between 12 and 24 Å, and each sum is of the faded ones, though the chief couplings are given whole.", "In the model this order is stable against every small turn, so no spiral, canting or other order lies lower.", "The magnons are from linear spin-wave theory without anisotropy. Their stiffness is the geometric mean of three principal values that run from 310 to 540 meV Å². The higher magnons would be broadened by the electrons' spin flips.", "The response is on a k-mesh of 1,500 points, with a smearing of 0.1 eV.", "A metal's distant couplings converge slowly. In our test on 142 metals of up to 16 atoms, by the force theorem, a k-mesh 1.5 times as fine, with the couplings faded out by 36 Å, changed the mean-field temperature by a median 1%. It changed those stiffnesses and magnon speeds that we would give as values by a median 3%, and one in ten by over 14%, and it reversed the order's stability against small turns in 9 of the metals."]}, "run_times": {"this_property": ["r²SCAN single point (6 atoms, 192 k-points, spin-polarised, light settings): 8 s on 4 vCPUs (Intel Xeon).", "r²SCAN single point with exchange couplings (6 atoms, 1,500 k-points, spin-polarised): 8.9 min on 4 vCPUs (Intel Xeon).", "UppASD, classical Heisenberg Monte Carlo temperature scan with the model's ground state and spin waves (2 spins and 1,604 couplings per cell, supercells of some thousands of spins): 5.0 min on 4 vCPUs (Intel Xeon).", "Together these used 56 vCPU-minutes."]}}